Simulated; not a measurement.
{"property": "core-level binding energies and their shifts (XPS)", "surface": "Si₀.₅Ge₀.₅(100)-(2×1), with one Cl on each dimer atom", "species": "Si2H6 (disilane), after a reaction on the surface. It is split into ClH3Si (with Cl from the slab, with no bond to the surface) and SiH3 (bonded to the surface's Ge). Within the adsorbate 1 Si–Si bond opened. Within the slab 1 Ge–Cl bond opened.", "structure_from": "r²SCAN+rVV10 in our DFT code relaxed it, after a search with a learned potential. That search was for the whole adsorbate and met this product on the way, so other products may lie lower, and the barrier to it wasn't calculated. In that functional it lies at -0.91 eV from the clean slab and the free adsorbate.", "series": ["Core levels of the products of the adsorption of Si2H6 on the Cl-ended (100) faces of Si and Ge, changing the share of Ge", "Core levels of the products of the adsorption of Si2H6 on Si₀.₅Ge₀.₅(100), changing how the surface is ended"], "slab": "The slab was cut from the bulk crystal, with 7 atomic layers and an H-capped back. The lowest 2 layers and their H are held. Here its cell has 30 Si, 28 Ge, 22 H and 8 Cl in all, on 1.22 nm², which makes 0.82 of the added species per nm². The alloy is one random arrangement, with each layer half Ge and every dimer Si–Ge, whereas Ge gathers at a real face.", "definition": "A binding energy is the energy that takes one electron out of that atom's core shell, with the other electrons relaxed and the nuclei held, as in the main line of an X-ray photoelectron spectrum (XPS). It counts from the clean face's vacuum level, with the substrate's own lines held where they are on the clean face, as spectra are aligned in practice. A measured spectrum counts from the sample's Fermi level, and so lies several eV lower, so it's the distances between the lines here, the substrate's included, that compare with one. A shift is this line less the other, so that a positive one is a higher binding energy. Its initial-state part is the change in the depth of the shell's Kohn–Sham level without a hole, and its final-state part is the rest, which is negative where the hole is better screened. Satellites, multiplets and vibrations are left out.", "method": "Plane-wave PAW DFT in VASP 6.6.1, in r²SCAN, HSE06 and PBEsol, all on that one structure, with a cutoff of 450 eV, real-space projectors, Gaussian smearing of 0.05 eV, a shifted 2×2 mesh, and the Coulomb kernel cut off across the vacuum. The PAW files are Si_GW, Ge_d, H and Cl_GW. Each energy is the difference of two self-consistent total energies, with and without the hole (ΔSCF). The hole is spherical and has no spin, and the rest of the core is frozen. The runs have no spin. The electron leaves the slab. Our own classical correction turns the thin slab, with a hole in every cell, into a thick solid with one hole. It treats the hole as a charge in a layered dielectric (after Komsa and Pasquarello, Phys. Rev. Lett. 110, 095505, 2013), whose permittivity is the slab's own answer to a field in r²SCAN. With a hole the bands' fillings are held, with few or no empty bands, so VASP's warnings of too few bands and of their order are expected. The energy is minimised until a step gains under 3 meV, or for at most 16 steps (twice, if those still gain over 30), in PBEsol from the ground state's orbitals, and then in each other functional from the last one's. That aims at the state which grows out of the ground state, though where the hole pulls an empty level down, electrons can drift into it. Ge's 3d shell is in the valence, so a hole in its 3p shell stands in for one in 3d. HSE06 took one point of that mesh, plus r²SCAN's change from there to the whole mesh. Charges are Bader's, from critic2, and count the hole's own. They're only a rough guide to a shift, since a hole makes its atom's basin swell, and the border between two atoms of one element moves easily. So a species' gain of Bader electrons overstates what the hole draws from the slab, most of all where its atom is bonded to the surface. A bond here is a distance within about 0.4 Å of the sum of two covalent radii. For H that is 0.3 Å, so a line's fragment may be named without an H that bridges to the surface.", "scale": "The calculation gives only differences, so each functional is made to match one measured line of each element, which no shift depends on: Si 2p3/2 at 107.1 eV in SiH4 gas (our estimate from the 107.3 eV that Ozaki et al., 2016 give for Si 2p, which we take for the doublet's centre); Ge 3d5/2 at 36.85 eV in GeH4 gas (our estimate from the unresolved doublet's 36.9 eV in Perry and Jolly, 1973, on a later calibration); Cl 2p3/2 at 207.39 eV in HCl gas (as given by Beach, 1985).", "known_errors": "Our lab check was on bare and ended faces of Si, Ge, diamond and SiC, small organic molecules on Si and Ge, and bare III–V faces. r²SCAN missed 31 measured shifts between two lines of one element in one sample by 0.12 eV on average, or 25% of their mean size (HSE06 by 0.12 eV and PBEsol by 0.14 eV), and by 0.6 at most, and had the right sign in 24 of the 25 of 0.2 eV or more. It missed 6 distances between lines of unlike elements by 0.17 eV on average, or 0.06% (HSE06 by 0.16 eV and PBEsol by 0.24 eV), and by 0.3 at most. In a change of those from one species or surface to another it missed by 0.23 eV, or 25% of the changes' mean size. That met our own marks. It had no case like this one, with such a species on this sort of substrate, so these values' errors may be larger. On the molecules by which we chose the PAW files, r²SCAN's shifts differed on average from those of all-electron PySCF, whose whole core relaxes, by 0.18 eV for Si (7%; 6 molecules; 0.11 eV in the final-state part alone), 0.04 eV for Ge (1%; 5 molecules; 0.10 eV in the final-state part alone) and 0.09 eV for Cl (3%; 7 molecules; 0.03 eV in the final-state part alone). In tests on a few insulators and semiconductors, a line moved by 0.03 eV on average and 0.16 at most with the holes twice as far apart, at the same coverage (21 holes, in PBEsol); by 0.03 eV on average and 0.10 at most with a thicker slab (9 holes, in PBEsol); by 0.01 eV on average and 0.08 at most with a finer k-mesh (15 holes, in PBEsol); by 0.03 eV on average and 0.13 at most with a cutoff of 600 eV and exact projectors (9 holes, in r²SCAN). Between our thin slabs of one compound, the distance of the substrate's own lines from each other varies by up to about 0.4 eV (0.7 in SrTiO₃). No shift of a surface species from a free molecule was checked against measurements, and such a one also has the error of the face's vacuum level. The lines are for this coverage, and include the field of the species in the other cells. In three PBEsol tests outside metals, a quarter of the coverage moved a line by 0.14 to 0.37 eV, or 14 to 27% of the species' change to the vacuum level. A line also depends on its structure: bonds 0.02 Å shorter moved one molecule's Hf 4f by 0.22 eV.", "substrate": {"about": "Its own lines are of a hole on one atom near the clean slab's middle, which is only 6 Å under its outermost atoms, moved by their initial-state shifts to the mean of that element's atoms there.", "binding_energy_eV": {"Si 2p3/2": {"r²SCAN": 105.31, "HSE06": 105.43, "PBEsol": 105.36}, "Ge 3d5/2": {"r²SCAN": 34.98, "HSE06": 35.11, "PBEsol": 34.96}}, "standard_deviation_of_those_atoms'_levels_in_r²SCAN_eV": {"Si": 0.14, "Ge": 0.1}, "electronic_permittivity_in_the_slab's_middle_in_r²SCAN": 12.5, "change_of_the_vacuum_level_from_the_clean_face's_in_r²SCAN_eV": -0.08}, "lines": [{"line": "Si 2p3/2", "atom": "Si1", "which_is": "Si in SiH3, bonded to 3 H, and to Ge of the surface", "atoms_like_it_with_itself": 1, "bond_lengths_ang": {"H": [1.48, 1.48, 1.48], "surface Ge": [2.39]}, "height_over_the_clean_face's_outermost_heavy_atom_ang": 0.4, "binding_energy_eV": {"r²SCAN": 105.53, "HSE06": 105.58, "PBEsol": 105.48}, "shifts": [{"from": "the substrate's own line", "eV": {"r²SCAN": 0.22, "HSE06": 0.15, "PBEsol": 0.11}, "initial-state_part_in_r²SCAN_eV": -0.86, "final-state_part_in_r²SCAN_eV": 1.08}, {"from": "free Si2H6's Si bonded to 3 H and Si", "eV": {"r²SCAN": -1.05, "HSE06": -1.02, "PBEsol": -1.15}, "initial-state_part_in_r²SCAN_eV": 1.06, "final-state_part_in_r²SCAN_eV": -2.11}], "in_r²SCAN": {"bader_charge_without_and_with_the_hole_e": [2.21, 1.11], "species'_gain_of_bader_electrons_with_the_hole": 0.85, "correction_for_the_hole's_images_already_included_eV": 2.76}}, {"line": "Si 2p3/2", "atom": "Si2", "which_is": "Si in SiH3, bonded to 3 H, and to Cl of the surface", "atoms_like_it_with_itself": 1, "bond_lengths_ang": {"H": [1.47, 1.48, 1.48], "surface Cl": [2.06]}, "height_over_the_clean_face's_outermost_heavy_atom_ang": 2.3, "binding_energy_eV": {"r²SCAN": 106.87, "HSE06": 106.9, "PBEsol": 106.75}, "shifts": [{"from": "the substrate's own line", "eV": {"r²SCAN": 1.56, "HSE06": 1.47, "PBEsol": 1.38}, "initial-state_part_in_r²SCAN_eV": -0.64, "final-state_part_in_r²SCAN_eV": 2.2}, {"from": "free Si2H6's Si bonded to 3 H and Si", "eV": {"r²SCAN": 0.29, "HSE06": 0.31, "PBEsol": 0.13}, "initial-state_part_in_r²SCAN_eV": 1.27, "final-state_part_in_r²SCAN_eV": -0.98}], "in_r²SCAN": {"bader_charge_without_and_with_the_hole_e": [2.67, 1.89], "species'_gain_of_bader_electrons_with_the_hole": 0.58, "correction_for_the_hole's_images_already_included_eV": 3.34}}, {"line": "Ge 3d5/2", "atom": "Ge3", "which_is": "surface Ge bonded to 2 Si and Ge, and to Si of the species", "atoms_like_it_with_itself": 1, "bond_lengths_ang": {"Si": [2.41, 2.46], "Ge": [2.46], "species Si": [2.39]}, "height_over_the_clean_face's_outermost_heavy_atom_ang": -1.9, "binding_energy_eV": {"r²SCAN": 34.86, "HSE06": 34.99, "PBEsol": 34.86}, "shifts": [{"from": "the substrate's own line", "eV": {"r²SCAN": -0.12, "HSE06": -0.12, "PBEsol": -0.1}, "initial-state_part_in_r²SCAN_eV": -0.21, "final-state_part_in_r²SCAN_eV": 0.09}], "in_r²SCAN": {"bader_charge_without_and_with_the_hole_e": [-0.33, -0.94], "correction_for_the_hole's_images_already_included_eV": 2.53}}, {"line": "Cl 2p3/2", "atom": "Cl4", "which_is": "surface Cl bonded to Si of the species", "atoms_like_it_with_itself": 1, "bond_lengths_ang": {"species Si": [2.06]}, "height_over_the_clean_face's_outermost_heavy_atom_ang": 3.6, "binding_energy_eV": {"r²SCAN": 205.23, "HSE06": 205.21, "PBEsol": 205.18}, "in_r²SCAN": {"bader_charge_without_and_with_the_hole_e": [-0.77, 0.03], "correction_for_the_hole's_images_already_included_eV": 3.47}}], "agreement_of_the_functionals": {"shifts_whose_sign_they_agree_on": 5, "shifts_whose_sign_they_disagree_on": 0, "their_mean_span": "0.12 eV, or 19% of the shifts' mean size"}, "clean_face's_top_atoms'_binding_energies_in_r²SCAN_eV": ["Cl bonded to Ge, 0.1 Å deep: 204.16", "Si bonded to Cl and 3 Ge, 2.0 Å deep: 106.12", "Ge bonded to Cl, 2 Ge and Si, 2.0 Å deep: 35.53", "Cl bonded to Si, 0.1 Å deep: 204.76", "Si bonded to Cl, Si and 2 Ge, 2.1 Å deep: 106.08", "Ge bonded to Cl, 2 Si and Ge, 2.1 Å deep: 35.53", "Ge bonded to Cl and 3 Si, 2.1 Å deep: 35.52", "Si bonded to Cl, 2 Si and Ge, 2.1 Å deep: 106.07"], "structure": {"about": "In Å, with z along the outward normal. The atoms with lines are numbered, and the rest of the species and the slab's nearest atoms follow.", "cell_ang": [[11.067, 0.0, 0.0], [0.0, 11.067, 0.0], [0.0, 0.0, 25.0]], "atoms": ["Si1 0.00 0.00 0.00", "Si2 0.14 -3.66 1.94", "Ge3 -0.37 0.23 -2.35", "Cl4 0.09 -2.05 3.23", "H 0.13 -3.12 0.56", "H 1.37 -4.43 2.20", "H -1.07 -4.49 2.18", "H -1.19 -0.70 0.53", "H 1.25 -0.76 0.24", "H 0.09 1.37 0.54", "Si 1.42 1.09 -3.73", "Ge -1.32 -1.65 -3.61", "Si -2.15 1.93 -2.53", "Cl 3.01 -3.07 -0.53", "Cl -2.77 -3.18 -0.51", "Cl 2.88 2.28 -0.57", "Cl 0.07 -6.13 -0.41", "Cl -2.75 2.51 -0.64"]}, "run_times": ["the ground state of a slab in VASP, in PBEsol and then r²SCAN, with its answer to a field (88 atoms): 763 s on 16 vCPUs (Intel Xeon).", "the ground state of a slab in VASP, in PBEsol and then r²SCAN and then HSE06 (88 atoms): 1,772 s on 16 vCPUs (AMD EPYC).", "a core hole of a slab in VASP, in PBEsol and then r²SCAN, 4 runs (88 atoms): 388 to 625 s each on 16 vCPUs (AMD EPYC, Intel Xeon).", "a core hole of a slab in VASP, in PBEsol and then r²SCAN and then HSE06, 4 runs (88 atoms): 958 to 1,394 s each on 16 vCPUs (AMD EPYC, Intel Xeon)."]}